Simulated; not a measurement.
{"formula": "FePd6Ag", "space_group": "P4/mmm", "property": "plasma frequency and Fermi velocity", "method": {"name": "r²SCAN", "program": "The DFT code and BoltzTraP2 26.3.1", "known_error": "In our tests on 28 metals, its plasma frequencies missed the measured ones by 13% in the median and were mostly too high, most of all in the magnets Fe and FeSn, at 1.7 and 2.6 times the measured."}, "notes": ["BoltzTraP2 interpolated the bands from 7140 irreducible k-points. The sums over the Fermi surface are at 300 K, without spin–orbit coupling. The plasma frequency is Drude's, unscreened. All electrons are taken to have one mean free path λ, which isn't calculated. Correlations that make electrons heavier are left out.", "These are the figures of the magnetic order that is given, and can change much with that order.", "The remaining notes are on the crystal's structure and ground state.", "r²SCAN puts the magnetic metals Cr, Fe and Co too low in energy beside many of their compounds, so one that has been made can seem unstable, most of all where that element is among its competing phases.", "r²SCAN can give a metal moments that are too large, or that the real one lacks, and can choose the wrong order."], "structure": {"cell": {"a": 3.917, "c": 7.78}, "sites": [["Fe", "1a", 0, 0, 0], ["Pd", "1c", 0.5, 0.5, 0], ["Pd", "1d", 0.5, 0.5, 0.5], ["Pd", "4i", 0, 0.5, 0.2383], ["Ag", "1b", 0, 0, 0.5]], "relaxed_in": "r²SCAN", "starting_structure": "a calculated one from the Alexandria database"}, "values": {"plasma_frequency_eV": 5.77, "rms_fermi_velocity_1e5_m_per_s": 4.86, "resistivity_times_mean_free_path_1e-16_ohm_m2": 9.36, "lowest_plasma_frequency_eV": 5.54, "highest_plasma_frequency_eV": 5.88, "resistivity_times_mean_free_path_along_best_axis_1e-16_ohm_m2": 8.89, "resistivity_times_mean_free_path_along_worst_axis_1e-16_ohm_m2": 10.5, "spin_polarisation_of_current_percent": 36}, "ground_state": {"method": "r²SCAN", "program": "dft", "energy_above_hull_meV_per_atom": 21, "magnetic_order": "ferromagnetic"}, "notes_on_the_results": {"notes": ["The plasma frequency is 5.88 eV in the ab plane and 5.54 along c, with a root mean square of 5.77.", "The resistivity times λ is 8.89 × 10⁻¹⁶ Ω m² in the ab plane and 10.5 along c, with a harmonic mean of 9.36.", "The mean plasma frequency is 4.76 eV for the majority spin and 3.27 eV for the minority spin, which add in squares. In these sums the two spins have 0.17 and 0.63 states per eV and atom, with root-mean-square velocities of 8.69 and 3.10 × 10⁵ m/s. With one relaxation time, the current's spin polarisation is 36%, in favour of the majority spin."]}, "run_times": {"this_property": ["r²SCAN single point with band energies, 33 runs (8 atoms, 784 k-points, spin-polarised): from 14 s (bands at 72 k-points) to 30 s (bands at 320 k-points) on 16 vCPUs, summing to 12 min.", "BoltzTraP2, band interpolation and Boltzmann transport, 5 runs (8 atoms, 14 bands): from 21 s (72 irreducible k-points) to 75 s (2,700 irreducible k-points) on 4 vCPUs (AMD EPYC), summing to 3.1 min.", "BoltzTraP2, band interpolation and Boltzmann transport (8 atoms, 14 bands, 7,140 irreducible k-points): 4.8 min on 32 vCPUs (AMD EPYC).", "Together these used 6.0 vCPU-hours."]}}